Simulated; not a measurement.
{"formula": "NaTlSnBr6", "space_group": "P-31c", "property": "refractive index and optical absorption", "method": {"name": "r²SCAN+rVV10 by independent particles, moved to HSE06's gap, without excitons, local fields, phonons or spin–orbit coupling", "program": "dft", "known_error": "In our tests on 54 crystals with direct gaps over 1.2 eV, it missed the refractive index measured below the gap by 3% on average, while Abbe numbers were about a quarter too high, and absorption near the edge was often only half the measured."}, "notes": ["If p, d or f levels of Tl form a band edge, spin–orbit coupling mixes them, which can brighten a weak or forbidden transition, though not one that parity forbids.", "The onsets share the error of HSE06's gap. In our tests on 31 oxides and halides of Zn, Cd, Ga, In, Ge, Sn or Sb, HSE06's gap was nearly always narrower than the measured one, by 0.55 eV on average.", "In our tests on five halides of Tl or Pb, HSE06's gap with the coupling was 0.4 to 1.0 eV narrower than the measured one.", "The remaining notes are on the crystal's structure and ground state.", "Without spin–orbit coupling, the gap in r²SCAN+rVV10 of a halide of Tl or Pb is typically about 10% too narrow."], "caution": "Some of these results are doubtful; see the notes after them.", "structure": {"cell": {"a": 7.278, "c": 13.369}, "sites": [["Na", "2c", "1/3", "2/3", 0.25], ["Tl", "2b", 0, 0, 0], ["Sn", "2d", "2/3", "1/3", 0.25], ["Br", "12i", 0.0313, 0.3837, 0.6349]], "relaxed_in": "r²SCAN+rVV10", "starting_structure": "a calculated one from the Alexandria database"}, "values": {"refractive_index_at_long_wavelengths": 1.98, "electronic_permittivity": 3.92, "refractive_index_at_589_nm": 2.14, "refractive_index_at_589_nm_by_polarisation": {"across c": 2.14, "along c": 2.15}, "birefringence_at_long_wavelengths": 0.006, "birefringence_at_589_nm": 0.013, "abbe_number": null, "onset_of_direct_absorption_at_1_per_μm_eV": 2.4, "onset_above_band_gap_eV": 0.1, "onset_of_direct_absorption_at_10_per_μm_eV": 2.55, "direct_absorption_at_589_nm_per_μm": 0, "efficiency_of_an_ideal_solar_cell_0.5_μm_thick_by_direct_absorption_percent": 13.5}, "ground_state": {"method": "r²SCAN+rVV10", "program": "dft", "energy_above_hull_meV_per_atom": 50, "magnetic_order": "none"}, "notes_on_the_results": {"notes": ["Every transition is moved up by 0.53 eV, which makes the least direct gap 2.40 eV, as in HSE06. The band gap in HSE06 is 2.30 eV, and without phonons nothing is absorbed between the two.", "The transition across r²SCAN+rVV10's least direct gap, at Γ, is weak: its Kane energy 2|p|²/m is 0.59 eV, as a mean over polarisations (0.00 across c and 1.8 along c). The first transition at that point whose mean Kane energy is 1 eV or more lies 2.61 eV higher.", "Up to 9 eV, the mean ε₂, smoothed by 0.1 eV, has peaks of 1.8 at 2.6 eV, 1.7 at 3.5 eV and 7.3 at 6.1 eV.", "The mean index rises by 0.2772 from 656 to 486 nm, for an Abbe number of 4.1, which doesn't count, since the crystal absorbs at or near those wavelengths.", "Sunlight (AM1.5G) offers 8.9 mA/cm² above the band gap of 2.30 eV, of which a film 500 nm thick on a mirror, with no reflection at its front, absorbs 7.3 by direct transitions. With only the radiative loss of a perfect absorber with that gap, a film's efficiency would be 13.5%.", "Spin–orbit coupling, which is left out, narrows the least direct gap by 0.07 eV, and may move the onsets by as much."]}, "run_times": {"this_property": ["HSE06 single point with band energies (18 atoms, 32 k-points, bands at 1 k-point): 26 s on 32 vCPUs (Intel Xeon).", "r²SCAN+rVV10 single point with independent-particle optics (18 atoms, 48 k-points, 183 bands, k·p interpolation between the k-points): 1.8 min on 4 vCPUs (Intel Xeon).", "r²SCAN+rVV10 single point with independent-particle optics (18 atoms, 48 k-points, 1 k-point for the optics, 36 empty bands): 52 s on 4 vCPUs (Intel Xeon).", "Together these used 24 vCPU-minutes."]}}